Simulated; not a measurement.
{"formula": "TaCl4", "space_group": "C2/m", "property": "refractive index and optical absorption", "method": {"name": "r²SCAN+rVV10 by independent particles, moved to HSE06's gap, without excitons, local fields, phonons or spin–orbit coupling", "program": "dft", "known_error": "In our tests on 54 crystals with direct gaps over 1.2 eV, it missed the refractive index measured below the gap by 3% on average, while Abbe numbers were about a quarter too high, and absorption near the edge was often only half the measured."}, "notes": ["Local fields would lower the index and the absorption most for light polarised perpendicular to its chains.", "The onsets share the error of HSE06's gap. We have no test on such crystals, and in our tests on other compounds of early transition metals HSE06 was usually wider than the measured gap, mostly an edge of absorption, by 0.4 to 1.0 eV.", "The remaining notes are on the crystal's structure and ground state.", "The gap of a halide in r²SCAN+rVV10 is typically 25 to 35% too narrow, by our tests."], "caution": "Some of these results are doubtful; see the notes after them.", "values": {"refractive_index_at_long_wavelengths": 2.15, "electronic_permittivity": 4.64, "refractive_index_at_589_nm": 2.28, "refractive_index_at_589_nm_by_polarisation": {"nearly perpendicular to the bc plane": 2.01, "at 6° from c": 2.36, "along b": 2.46}, "birefringence_at_long_wavelengths": 0.326, "birefringence_at_589_nm": 0.445, "abbe_number": null, "onset_of_direct_absorption_at_1_per_μm_eV": 2.87, "onset_above_band_gap_eV": 0.76, "onset_of_direct_absorption_at_10_per_μm_eV": 3.79, "direct_absorption_at_589_nm_per_μm": 0, "efficiency_of_an_ideal_solar_cell_0.5_μm_thick_by_direct_absorption_percent": 6.1}, "structure": {"cell": {"a": 11.755, "b": 6.752, "c": 8.177, "beta": 131.78}, "sites": [["Ta", "4g", 0, 0.2185, 0], ["Cl", "4i", 0.2172, 0, 0.1814], ["Cl", "4i", 0.3116, 0, 0.8423], ["Cl", "8j", 0.0299, 0.2446, 0.3078]], "relaxed_in": "r²SCAN+rVV10", "starting_structure": "a measured one from the Crystallography Open Database"}, "ground_state": {"method": "r²SCAN+rVV10", "program": "dft", "energy_above_hull_meV_per_atom": 8, "magnetic_order": "none"}, "notes_on_the_results": {"notes": ["Every transition is moved up by 0.74 eV, which makes the least direct gap 2.15 eV, as in HSE06. The band gap in HSE06 is 2.11 eV, and without phonons nothing is absorbed between the two.", "The transition across r²SCAN+rVV10's least direct gap, at Γ, is weak: its Kane energy 2|p|²/m is 0.01 eV, as a mean over polarisations. The first transition at that point whose mean Kane energy is 1 eV or more lies 2.15 eV higher.", "Direct absorption that is under 1 per μm, but can still matter in a thick piece, begins at the least direct gap of 2.15 eV.", "Some polarisation reaches 1 per μm at 2.19 eV, but from 2.30 to 2.80 eV none does, and only at 3.98 eV do they all. The first polarisation lies at 22° from c and the last nearly perpendicular to the bc plane, 71° apart. In between, the strongest absorption falls back to 0.02 per μm, at 2.66 eV.", "Up to 9 eV, the mean ε₂, smoothed, has peaks of 0.24 at 3.1 eV, 7.0 at 3.9 eV, 8.5 at 4.9 eV and 5.8 at 8.5 eV.", "The mean index rises by 0.0967 from 656 to 486 nm, for an Abbe number of 13.3, which doesn't count, since the crystal absorbs at or near those wavelengths.", "Sunlight (AM1.5G) offers 12.2 mA/cm² above the band gap of 2.11 eV, of which a film 500 nm thick on a mirror, with no reflection at its front, absorbs 3.7. With only the radiative loss of a perfect absorber with that gap, a film's efficiency would be 6.1%.", "A weaker band lies below the main absorption, and the onset at 1 per μm may be either's.", "The remaining notes are on the crystal's structure and ground state.", "Learned potentials relaxed some other structures of this formula and put them higher, and DFT didn't calculate them, so one may still be lower."]}, "run_times": {"this_property": ["HSE06 single point with band energies (10 atoms, 4×4×4 k-mesh, bands at 1 k-point): 20 s on 16 vCPUs (AMD EPYC).", "r²SCAN+rVV10 single point with independent-particle optics, 2 runs (10 atoms, 4×4×4 k-mesh): 24 s (1 k-point for the optics, 26 empty bands) and 6.0 min (55 empty bands) on 4 vCPUs (AMD EPYC).", "Together these used 31 vCPU-minutes."]}}